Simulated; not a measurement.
{"formula": "Rb5PdAuO2", "space_group": "P4/mmm", "property": "relaxed structure and formation energy", "method": {"name": "r²SCAN+rVV10", "program": "our DFT code"}, "notes": ["A learned potential took the relaxation's first steps, and DFT finished it. No distortion of lower symmetry was looked for, except any that an order of spins or orbitals brings, so the crystal may be unstable against one.", "The values with spin–orbit coupling rest on a further run, with no atom moved. All the others leave it out. In our tests on six compounds, our DFT code and VASP differed by 0.01 eV per atom on average in the coupling's effect on the formation energy.", "The hull is built from a list of measured and predicted phases of these elements, in the same method. Most of those were relaxed by a learned potential and then loosely by DFT, which in a few left the potential's cell as it was.", "In our tests the cohesive energies of 22 transition metals missed by 0.4 eV per atom on average, and a compound carries its elements' errors in proportion.", "A label such as Rb1 counts that element's sites, in the structure's order.", "The formation energy is relative to bcc Rb, fcc Pd (ferromagnetic in r²SCAN+rVV10, unlike the real metal; the moments lower that metal by about 10 meV per Pd atom), fcc Au and O₂ molecules.", "Our list of phases has no other structure of this formula, so none was compared."], "values": {"formation_energy_eV_per_atom": -0.75, "energy_above_hull_meV_per_atom": 57, "cohesive_energy_eV_per_atom": 2.76, "band_gap_eV": 0.0, "states_at_fermi_level_per_eV_per_atom": null, "unenhanced_sommerfeld_coefficient_mJ_per_K2_per_mol_of_atoms": null, "density_g_per_cm3": 4.44, "volume_Å3_per_atom": 31.68, "magnetic_order": "none", "formation_energy_with_spin_orbit_eV_per_atom": -0.736, "band_gap_with_spin_orbit_eV": 0.0, "states_at_fermi_level_with_spin_orbit_per_eV_per_atom": null, "dimensions_of_bonding": 3, "is_polar": false, "nearest_neighbours_Å": {"Pd–O": 2.04, "Rb–O": 2.65, "Rb–Au": 3.85}, "neighbours": {"Rb1": "2 O at 2.65 Å (180° apart), 8 Rb at 3.85 Å and 4 Au at 3.90 Å", "Rb2": "2 O at 2.76 Å (178° apart), 2 Pd at 3.41 Å, 6 Rb (2 at 3.85 and 4 at 3.90 Å) and 2 Au at 3.85 Å", "Pd": "2 O at 2.04 Å (180° apart)", "Au": "12 Rb (8 at 3.85 and 4 at 3.90 Å) [cuboctahedron]", "O": "1 Pd at 2.04 Å and 5 Rb (1 at 2.65 and 4 at 2.76 Å) [OPdRb₅ octahedron]"}, "lowest_mixture_of_other_formulas": [{"formula": "Rb2O", "space_group": "Fm-3m", "share_of_atoms": 0.667, "formation_energy_eV_per_atom": -1.123, "structure_is_from": "the Materials Project"}, {"formula": "RbAu", "space_group": "Cmcm", "share_of_atoms": 0.222, "formation_energy_eV_per_atom": -0.26, "structure_is_from": "Alexandria"}, {"formula": "Pd", "share_of_atoms": 0.111}], "energy_above_that_mixture_meV_per_atom": 57}, "structure": {"cell": {"a": 5.512, "c": 9.385}, "sites": [["Rb", "1a", 0, 0, 0], ["Rb", "4i", 0, 0.5, 0.2861], ["Pd", "1b", 0, 0, 0.5], ["Au", "1c", 0.5, 0.5, 0], ["O", "2g", 0, 0, 0.2821]], "relaxed_in": "r²SCAN+rVV10", "before_relaxation": {"source": "a calculated one from the Alexandria database", "space_group": "P4/mmm", "cell": {"a": 5.671, "c": 9.587}, "sites": [["Rb", "1a", 0, 0, 0], ["Rb", "4i", 0, 0.5, 0.2866], ["Pd", "1b", 0, 0, 0.5], ["Au", "1c", 0.5, 0.5, 0], ["O", "2g", 0, 0, 0.2849]]}}, "notes_on_the_results": {"notes": ["The RbAu in the mixture lies 20 meV per atom below a measured form, which is in space group Pm-3m (COD 1517938).", "No lower state came from starting with parallel or opposed spins.", "No value is given for the states at the Fermi level or the Sommerfeld coefficient, since the states vary too steeply with energy there for an average to describe them."], "on_the_method": {"known_error": "On compounds with a large volume per atom in our tests, it missed measured formation enthalpies by 0.06 eV per atom and volumes by 1.7% on average. Its competing phases and elements may have used any of our builds. Put on one zero, their energies agreed within 0.13 meV per atom in nine of ten, but about one magnetic run in fifty ended in another state."}}, "run_times": {"relaxation_and_ground_state": ["The learned potential PET-MAD, first guess at the structure, which DFT may not use (9 atoms): 13 s on 4 vCPUs (AMD EPYC).", "Our DFT code, r²SCAN+rVV10 single point, 6 runs (9 atoms): from 7 s (128 k-points, light settings) to 32 s (36 k-points, spin-polarised) on 4 vCPUs (AMD EPYC), summing to 84 s.", "Our DFT code, r²SCAN+rVV10 single point, 3 runs (18 atoms, spin-polarised, light settings): from 13 s to 21 s (both of those: 64 k-points) on 16 vCPUs (AMD EPYC), summing to 49 s.", "Our DFT code, r²SCAN+rVV10 relaxation (9 atoms, 128 k-points, 4 steps): 10 s on 16 vCPUs (AMD EPYC).", "Our DFT code, r²SCAN+rVV10 single point with band energies (9 atoms, 150 k-points, bands at 97 k-points): 8 s on 16 vCPUs (AMD EPYC).", "Our DFT code, r²SCAN+rVV10 single point with density of states (9 atoms, 64 k-points, 512-point k-mesh for the density of states): 16 s on 4 vCPUs (AMD EPYC).", "Our DFT code, r²SCAN+rVV10+SOC single point with density of states (9 atoms, 64 k-points, 512-point k-mesh for the density of states): 16 s on 16 vCPUs (AMD EPYC).", "Together these used 30 vCPU-minutes."]}}